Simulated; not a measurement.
{"formula": "LaScO3", "space_group": "R-3c", "property": "electric field gradients and quadrupole couplings", "method": {"name": "r²SCAN", "program": "dft", "known_error": "In our tests on 74 crystals, 83 quadrupole couplings of various elements lay typically 10% from the measured ones, and within 25% four times in five, though small ones can be far off."}, "notes": ["The gradients are for atoms at rest. Vzz is the tensor's principal value of largest size. A coupling is the size of eQVzz/h, for the isotope's tabulated quadrupole moment Q (Stone, IAEA, INDC(NDS)-0833, 2021).", "The remaining notes are on the crystal's structure and ground state.", "The gap in r²SCAN is typically 20 to 30% too narrow, by our tests."], "values": {"sites": {"La": {"Vzz_1e21_V_per_m2": 17.8, "asymmetry": 0.0, "isotope": "139La", "quadrupole_coupling_size_MHz": 88.4, "highest_NQR_line_MHz": 18.9}, "Sc": {"Vzz_1e21_V_per_m2": 1.5, "asymmetry": 0.0, "Vzz_axis": "along c", "isotope": "45Sc", "quadrupole_coupling_size_MHz": 7.96, "highest_NQR_line_MHz": 1.71}, "O": {"Vzz_1e21_V_per_m2": 2.34, "asymmetry": 0.45, "isotope": "17O", "quadrupole_coupling_size_MHz": 1.45, "highest_NQR_line_MHz": 0.419}}}, "structure": {"cell": {"a": 5.765, "c": 13.853}, "sites": [["La", "6a", 0, 0, 0.25], ["Sc", "6b", 0, 0, 0], ["O", "18e", 0.41, 0, 0.25]], "relaxed_in": "r²SCAN", "starting_structure": "a calculated one from the Open Quantum Materials Database"}, "ground_state": {"method": "r²SCAN", "program": "dft", "energy_above_hull_meV_per_atom": 22, "magnetic_order": "none"}, "notes_on_the_results": {"notes": ["The remaining notes are on the crystal's structure and ground state.", "The crystal lies 22 meV per atom above another structure of this formula, a measured one (COD 1532823) in space group Pnma."]}, "run_times": {"this_property": ["r²SCAN single point with electric field gradients (10 atoms, 7×7×7 k-mesh): 8 s on 4 vCPUs (AMD EPYC)."]}}